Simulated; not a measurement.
{"formula": "LaSc2In3", "space_group": "P4/mmm", "property": "orbital make-up of the electronic states", "method": {"name": "r²SCAN, with Löwdin's projections of the states", "program": "our DFT code", "known_error": "In our tests on 61 crystals, our DFT code and VASP agreed within 0.05 eV on a centre and 1 point on a share nine times in ten, but another choice of orbitals often changes a share by 10 to 60% of itself, and typically moves a centre by 0.1 eV, or by 0.3 for an early metal's d and 0.7 for a metal's p."}, "notes": ["Our DFT code projects the states on free atoms' orbitals, made orthogonal by Löwdin's method, and our own script averages over energy, so counts and shares are approximate.", "A shell's centre is the mean energy of the middle 80% of its filled states, over all its element's atoms, and its marks are the means around their 10% and 90% points. Its count includes its share of the bonds, so a formally empty shell has one too.", "Energies are from the Fermi level, and states are counted down to −12 eV, or −17 for La 5d, Sc 3d, In 5s and In 5p. A shell may have gaps between its marks, so its centre is a mean and needn't be a level. Weight in a distant band can pull a mark far out, and the centre too.", "Densities of states are of both spins, and are converged to about 5%, except beside narrow peaks and in dips. Those at the Fermi level are averaged over about 0.1 eV, so beside a steep edge they take in its tail.", "The rest of the states lies in shells that aren't named, such as most elements' outer s, or in no orbital, as between the atoms. Most metals' empty p shells aren't projected on, so their neighbours' counts and shares take in part of that weight.", "The d shells of La and Sc are wide enough to take in part of the neighbours' states, so their weight in the filled states and at the Fermi level can be too high.", "The f shell of La is empty in the free atom, so its count is mixed in from other states, and its weight in the filled states and at the Fermi level depends much on the projection.", "These states are calculated without spin–orbit coupling, which would split In 5p."], "structure": {"cell": {"a": 3.642, "c": 11.304}, "sites": [["La", "1a", 0, 0, 0], ["Sc", "2g", 0, 0, 0.3488], ["In", "1d", 0.5, 0.5, 0.5], ["In", "2h", 0.5, 0.5, 0.1988]], "relaxed_in": "r²SCAN", "starting_structure": "a calculated one from the Alexandria database"}, "values": {"filled_shells": {"La 5d": {"electrons_per_atom": 2.3, "centre_eV": -1.77, "lower_mark_eV": -5.4, "upper_mark_eV": -0.2}, "La 4f": {"electrons_per_atom": 0.2, "centre_eV": -0.99, "lower_mark_eV": -3.2, "upper_mark_eV": -0.1}, "Sc 3d": {"electrons_per_atom": 1.8, "centre_eV": -1.66, "lower_mark_eV": -5.1, "upper_mark_eV": -0.2}, "In 5s": {"electrons_per_atom": 1.2, "centre_eV": -5.81, "lower_mark_eV": -7.6, "upper_mark_eV": -2.9}, "In 5p": {"electrons_per_atom": 2.3, "centre_eV": -2.32, "lower_mark_eV": -5.8, "upper_mark_eV": -0.7}}, "states_at_the_fermi_level_per_eV_per_atom": 0.61, "mean_states_per_eV_per_atom_in_ranges_from_the_fermi_level": {"−1.5 to 0 eV": 0.6, "−0.3 to 0 eV": 0.62, "0 to 0.3 eV": 0.55, "0 to 1.5 eV": 1.18}, "shares_at_the_fermi_level_percent": {"Sc 3d": 45, "La 5d": 23, "In 5p": 19, "La 4f": 4, "In 5s": 4, "the rest": 6}, "states_at_the_fermi_level_per_eV_per_atom_of_its_element": {"La 5d": 0.83, "La 4f": 0.14, "Sc 3d": 0.81, "In 5s": 0.044, "In 5p": 0.23}}, "ground_state": {"method": "r²SCAN", "program": "our DFT code", "energy_above_hull_meV_per_atom": 36, "magnetic_order": "none"}, "notes_on_the_results": {"notes": ["Within 1.5 eV of the Fermi level the density of states, per eV and atom and averaged over about 0.1 eV, is highest (1.70) at +1.25 eV. Within 1.5 eV of the Fermi level it is lowest (0.51) at +0.20 eV."]}, "run_times": {"this_property": ["Our DFT code, r²SCAN single point with density of states (6 atoms, 400 k-points, 1,944-point k-mesh for the density of states): 42 s on 4 vCPUs (AMD EPYC)."]}}